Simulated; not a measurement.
{"formula": "AgInSn", "space_group": "Cm", "property": "plasma frequency and Fermi velocity", "method": {"name": "r²SCAN", "program": "The DFT code and BoltzTraP2 26.3.1", "known_error": "In our tests on 28 metals, its plasma frequencies missed the measured ones by 13% in the median and were mostly too high, most of all in the magnets Fe and FeSn, at 1.7 and 2.6 times the measured."}, "notes": ["BoltzTraP2 interpolated the bands from 2143 irreducible k-points. The sums over the Fermi surface are at 300 K, without spin–orbit coupling. The plasma frequency is Drude's, unscreened. All electrons are taken to have one mean free path λ, which isn't calculated. Correlations that make electrons heavier are left out.", "The remaining notes are on the crystal's structure and ground state.", "r²SCAN puts grey tin, the reference for Sn, about 0.1 eV per atom too far below white tin, the metal (against the real difference in Mehl et al., arXiv:2010.07168). So a metal's formation energy can be about 0.1 eV too high for each Sn atom, as our fit to measured intermetallics also finds, with a wide scatter. That changes its energy above the hull only where elemental Sn is a competing phase."], "structure": {"cell": {"a": 9.703, "b": 4.414, "c": 7.994, "beta": 122.31}, "sites": [["Ag", "2a", 0, 0, 0], ["Ag", "2a", 0.2996, 0, 0.3663], ["In", "2a", 0.3143, 0, 0.7465], ["In", "2a", 0.7341, 0, 0.0515], ["Sn", "2a", 0.5568, 0, 0.2847], ["Sn", "2a", 0.9699, 0, 0.6209]], "relaxed_in": "r²SCAN", "starting_structure": "a calculated one from the Alexandria database"}, "values": {"plasma_frequency_eV": 5.42, "rms_fermi_velocity_1e5_m_per_s": 9.72, "resistivity_times_mean_free_path_1e-16_ohm_m2": 17.3, "lowest_plasma_frequency_eV": 4.17, "highest_plasma_frequency_eV": 5.96, "resistivity_times_mean_free_path_along_best_axis_1e-16_ohm_m2": 14.3, "resistivity_times_mean_free_path_along_worst_axis_1e-16_ohm_m2": 26.9}, "ground_state": {"method": "r²SCAN", "program": "dft", "energy_above_hull_meV_per_atom": 89, "magnetic_order": "none"}, "notes_on_the_results": {"notes": ["The plasma frequency is 5.96 eV at 14° from the normal to the bc plane, 5.94 along b and 4.17 at 14° from c, with a root mean square of 5.42. On their own k-mesh, these sums have 0.29 states per eV and atom at the Fermi level.", "The resistivity times λ is 14.3 × 10⁻¹⁶ Ω m² along b, 15.0 at 11° from the normal to the bc plane and 26.9 at 11° from c, with a harmonic mean of 17.3.", "The remaining notes are on the crystal's structure and ground state.", "The crystal's relaxation began in space group P1 with 6 atoms in the primitive cell, and ended within 0.03 Å of the higher symmetry of space group Cm."]}, "run_times": {"this_property": ["r²SCAN single point with band energies, 6 runs (6 atoms, 360 k-points): from 8 s (bands at 298 k-points) to 52 s (bands at 1,072 k-points) on 16 vCPUs, summing to 3.3 min.", "BoltzTraP2, band interpolation and Boltzmann transport, 3 runs (6 atoms, 5 bands): from 10 s (298 irreducible k-points) to 28 s (2,143 irreducible k-points) on 4 vCPUs (AMD EPYC), summing to 50 s.", "Together these used 57 vCPU-minutes."]}}